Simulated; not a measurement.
{"formula": "CaMn2PN", "space_group": "Cmcm", "property": "infrared spectrum", "method": {"name": "r²SCAN, from the harmonic vibrations at Γ and the Born charges, with those charges from Berry phases, and with the electronic permittivity in HSE06", "program": "dft", "known_error": "In our tests of r²SCAN on 200 measured infrared and Raman lines of 41 crystals, half of the frequencies were within 1.6% and nine in ten within 7%, soft ones worst, but no intensity was compared with a measurement; none of those tests was on a magnet."}, "notes": ["By symmetry, the optical modes are 4Ag + 3B1g + B2g + 4B3g, seen in Raman spectra alone; 5B1u + 5B2u + 3B3u, seen in infrared spectra alone; and 2Au, seen in neither.", "Only a few kinds of bond are examined in naming a mode's motion, so it may also stretch others.", "The lines are at their harmonic, transverse frequencies. Stability away from Γ wasn't calculated. Intensities are areas, averaged over directions and for a mole of the formula as it's written. A relative one has the largest as 100, and is null where symmetry forbids the line. Brackets give the direction of the field that is absorbed. Only the main shares of the kinetic energy are given.", "The remaining notes are on the crystal's structure and ground state.", "r²SCAN can choose the wrong magnetic order, or give one to a crystal that really has none."], "caution": "The crystal's structure or ground state is in some doubt; see the notes after the results.", "structure": {"cell": {"a": 3.675, "b": 11.211, "c": 7.044}, "sites": [["Ca", "4c", 0, 0.4636, 0.25], ["Mn", "8f", 0, 0.1632, 0.0525], ["P", "4c", 0, 0.7344, 0.25], ["N", "4a", 0, 0, 0]], "relaxed_in": "r²SCAN", "starting_structure": "a calculated one, made by putting other elements into a structure from the Materials Project or the Crystallography Open Database and relaxing it with the learned potential PET-OMat"}, "values": {"infrared_active_lines": 13, "strongest_line_cm-1": null}, "ground_state": {"method": "r²SCAN", "program": "dft", "energy_above_hull_meV_per_atom": 0, "magnetic_order": "antiferromagnetic"}, "notes_on_the_results": {"notes": ["In our tests HSE06's electronic permittivity was 5% below the measured one in MnO, and 7 to 25% below PBEsol+U's in four oxides. In r²SCAN the gap is only 0.29 eV, under the 0.3 eV that we ask of an infrared spectrum. So the spectrum's numbers are only as calculated, and none but the number of lines counts as a value.", "The Born charges, as means over directions and each element's atoms, are 2.52 for Ca, 1.06 for Mn, −1.51 for P and −3.14 for N. A line's dipole needn't follow from the mean Born charges, since their principal values run from 0.39 to 1.64 for Mn, from −2.62 to −0.17 for P and from −5.43 to −1.72 for N.", "The remaining notes are on the crystal's structure and ground state.", "Calculated moments can open a gap as narrow as this crystal's in one that is really a metal, as r²SCAN's do in TaSe₂, though a real gap may also be wider."]}, "run_times": {"this_property": ["r²SCAN finite-difference Γ-point phonons with their ground state (10 atoms, 300 k-points, spin-polarised): 5.5 min on 16 vCPUs (AMD EPYC).", "r²SCAN single point with Berry-phase polarisation, 13 runs (10 atoms, 600 k-points, spin-polarised): 23 to 61 s each on 16 vCPUs (AMD EPYC), summing to 8.6 min.", "HSE06 single point (10 atoms, 48 k-points, spin-polarised): 28 s on 16 vCPUs (AMD EPYC).", "HSE06 DFPT permittivity and Born charges with their ground state (10 atoms, 48 k-points, further k-points of its own for the field's response, spin-polarised): 8.3 min on 32 vCPUs (AMD EPYC).", "Together these used 8.3 vCPU-hours."]}}